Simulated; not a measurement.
{"formula": "LaMn2P2", "space_group": "I4/mmm", "property": "orbital make-up of the electronic states", "method": {"name": "r²SCAN, with Löwdin's projections of the states", "program": "our DFT code", "known_error": "In our tests on 61 crystals, our DFT code and VASP agreed within 0.05 eV on a centre and 1 point on a share nine times in ten, but another choice of orbitals often changes a share by 10 to 60% of itself, and typically moves a centre by 0.1 eV, or by 0.3 for an early metal's d and 0.7 for a metal's p."}, "notes": ["Our DFT code projects the states on free atoms' orbitals, made orthogonal by Löwdin's method, and our own script averages over energy, so counts and shares are approximate.", "A shell's centre is the mean energy of the middle 80% of its filled states, over all its element's atoms, and its marks are the means around their 10% and 90% points. Its count includes its share of the bonds, so a formally empty shell has one too.", "Energies are from the Fermi level, and states are counted down to −12 eV, or −17 for La 5d and P 3p. A shell may have gaps between its marks, so its centre is a mean and needn't be a level. Weight in a distant band can pull a mark far out, and the centre too.", "Densities of states are of both spins, and are converged to about 5%, except beside narrow peaks and in dips. Those at the Fermi level are averaged over about 0.1 eV, so beside a steep edge they take in its tail.", "The rest of the states lies in shells that aren't named, such as most elements' outer s, or in no orbital, as between the atoms. Most metals' empty p shells aren't projected on, so their neighbours' counts and shares take in part of that weight.", "The d shell of La is wide enough to take in part of the neighbours' states, so its weight in the filled states and at the Fermi level can be too high.", "The f shell of La is empty in the free atom, so its count is mixed in from other states, and its weight in the filled states and at the Fermi level depends much on the projection.", "The remaining notes are on the crystal's structure and ground state.", "r²SCAN can give a metal moments that are too large, or that the real one lacks, and can choose the wrong order.", "r²SCAN's large moments on Mn made several metals' volumes over 5% too large in our tests."], "values": {"filled_shells": {"La 5d": {"electrons_per_atom": 2.2, "centre_eV": null, "lower_mark_eV": null, "upper_mark_eV": -0.3}, "La 4f": {"electrons_per_atom": 0.2, "centre_eV": -2.38, "lower_mark_eV": -5.8, "upper_mark_eV": -0.6}, "Mn 3d": {"electrons_per_atom": 5.6, "centre_eV": -3.44, "lower_mark_eV": -5.2, "upper_mark_eV": -1.4}, "P 3p": {"electrons_per_atom": 4.0, "centre_eV": -3.94, "lower_mark_eV": -5.8, "upper_mark_eV": -1.5}}, "states_at_the_fermi_level_per_eV_per_atom": 0.45, "mean_states_per_eV_per_atom_in_ranges_from_the_fermi_level": {"−1.5 to 0 eV": 0.4, "−0.3 to 0 eV": 0.28, "0 to 0.3 eV": 0.59, "0 to 1.5 eV": 1.0}, "shares_at_the_fermi_level_percent": {"Mn 3d": 53, "La 5d": 31, "P 3p": 4, "La 4f": 2, "the rest": 10}, "states_at_the_fermi_level_per_eV_per_atom_of_its_element": {"La 5d": 0.68, "La 4f": 0.055, "Mn 3d": 0.59, "P 3p": 0.043}}, "structure": {"cell": {"a": 3.888, "c": 12.269}, "sites": [["La", "2a", 0, 0, 0], ["Mn", "4d", 0, 0.5, 0.25], ["P", "4e", 0, 0, 0.366]], "relaxed_in": "r²SCAN", "starting_structure": "a calculated one, made by putting other elements into a structure from the Materials Project or the Crystallography Open Database and relaxing it with the learned potential PET-OMat"}, "ground_state": {"method": "r²SCAN", "program": "our DFT code", "energy_above_hull_meV_per_atom": 9, "magnetic_order": "antiferromagnetic"}, "notes_on_the_results": {"notes": ["Part of La 5d lies far down, among the s bands, which pull its lower mark down to −8.9 eV, and can pull its centre too, which comes out at −3.04 eV, so neither is given as a value.", "Within 1.5 eV of the Fermi level the density of states, per eV and atom and averaged over about 0.1 eV, is highest (1.68) at +1.30 eV. Within 1.5 eV of the Fermi level it is lowest (0.24) at −0.25 eV."]}, "run_times": {"this_property": ["Our DFT code, r²SCAN single point with density of states (10 atoms, 243 k-points, 1,734-point k-mesh for the density of states, spin-polarised): 21 s on 16 vCPUs (AMD EPYC)."]}}